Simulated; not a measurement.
{"formula": "KSrPuBr6", "space_group": "P-31c", "property": "band gap", "method": {"name": "HSE06, without phonons or spin–orbit coupling", "program": "dft", "known_error": "We have no test on such magnets, and in our tests on four magnetic dioxides of actinides HSE06 missed the measured gap by 0.3 eV on average."}, "notes": ["The least direct gap is taken within one spin.", "Spin–orbit coupling, which is left out, splits a partly filled f shell, and may change this gap markedly.", "The remaining notes are on the crystal's structure and ground state.", "A partly filled 5f shell has several states in r²SCAN, and a calculation can end in one that is up to 0.1 eV per atom above the lowest, with another gap and another ranking of the magnetic orders.", "r²SCAN puts the filled 5f levels of plutonium too high and the empty ones too low, so the real gap may be much wider than r²SCAN's, as it was by 1.5 to 2 eV in our tests of three dioxides.", "r²SCAN+rVV10 can choose the wrong magnetic order, or give one to a crystal that really has none."], "caution": "The crystal's structure or ground state is in some doubt; see the notes after the results.", "values": {"band_gap_eV": 3.53, "gap_type": "indirect", "valence_top_at": "Γ", "conduction_bottom_at": "M", "least_direct_gap_eV": 3.56, "least_direct_gap_at": "Γ", "band_gap_with_spin_orbit_eV": null}, "structure": {"cell": {"a": 7.69, "c": 13.287}, "sites": [["K", "2b", 0, 0, 0], ["Sr", "2c", "1/3", "2/3", 0.25], ["Pu", "2d", "2/3", "1/3", 0.25], ["Br", "12i", 0.0156, 0.3684, 0.6273]], "relaxed_in": "r²SCAN+rVV10", "starting_structure": "a calculated one from the Alexandria database"}, "ground_state": {"method": "r²SCAN+rVV10", "program": "dft", "energy_above_hull_meV_per_atom": 52, "band_gap_eV": 1.11, "band_gap_with_spin_orbit_eV": 0.95, "magnetic_order": "ferromagnetic", "kind_of_order_is_decided_in_this_method": false}, "notes_on_the_results": {"notes": ["Both edges belong to the majority spin.", "HSE06 with spin–orbit coupling isn't set up here for magnets. The change that the coupling makes in r²SCAN+rVV10 would leave a gap of 3.38 eV, but what it does to this partly filled shell there needn't hold in HSE06.", "The remaining notes are on the crystal's structure and ground state.", "The ground state's moments on plutonium are the spins alone, without the orbital moments that spin–orbit coupling brings. The real moments on plutonium, and their order, may be quite different, or they may vanish.", "The magnetic order is undecided, since the lowest states are too close to rank with confidence.", "A distortion to a lower symmetry strains the crystal by up to 0.4% and shifts atoms by up to 0.01 Å, which is averaged out in the structure that is given."]}, "run_times": {"this_property": ["HSE06 single point with band energies, 2 runs (18 atoms, 12 k-points, bands at 3 k-points, spin-polarised): 9.2 to 9.8 min each on 32 vCPUs (Intel Xeon).", "PBEsol+U single point, 2 runs (18 atoms, 4 k-points, spin-polarised): 28 to 59 s each on 4 vCPUs (Intel Xeon).", "PBEsol+U search for the lowest filling of the orbitals (18 atoms, 4 k-points, spin-polarised, light settings): 3.2 min on 4 vCPUs (Intel Xeon).", "Together these used 10 vCPU-hours."]}}